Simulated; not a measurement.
{"formula": "BaMn2O4", "space_group": "P2_1/m", "property": "band gap", "method": {"name": "HSE06, without phonons or spin–orbit coupling", "program": "dft", "known_error": "In our tests on 44 magnetic insulators of 3d metals, HSE06 missed the measured gap, mostly an edge of absorption, by 0.7 eV on average, and was usually too wide."}, "notes": ["Whether the gap is direct is judged in the zone of the magnetic cell, which is twice as large as the crystal's primitive cell and folds its bands.", "Excitations within a partly filled d shell can absorb light far below this gap.", "The remaining notes are on the crystal's structure and ground state.", "r²SCAN+U can choose the wrong magnetic order, or give one to a crystal that really has none."], "values": {"band_gap_eV": 3.04, "gap_type": "indirect, but nearly direct", "least_direct_gap_eV": 3.06, "sizes_of_the_largest_moments_within_atomic_spheres_μB": {"Mn": 3.33}}, "structure": {"cell": {"a": 5.696, "b": 4.641, "c": 7.52, "beta": 100.88}, "sites": [["Ba", "2e", 0.2264, 0.25, 0.4091], ["Mn", "2e", 0.3484, 0.25, 0.8843], ["Mn", "2e", 0.8456, 0.25, 0.8951], ["O", "2e", 0.0442, 0.25, 0.7098], ["O", "2e", 0.1433, 0.25, 0.0625], ["O", "2e", 0.5601, 0.25, 0.7085], ["O", "2e", 0.6379, 0.25, 0.0652]], "relaxed_in": "r²SCAN+U (U = 1.7 eV on Mn)", "starting_structure": "a calculated one from the Open Quantum Materials Database"}, "ground_state": {"method": "r²SCAN+U", "program": "dft", "energy_above_hull_meV_per_atom": 11, "band_gap_eV": 1.66, "magnetic_order": "antiferromagnetic"}, "notes_on_the_results": {"notes": ["The remaining notes are on the crystal's structure and ground state.", "Only estimates put some other structures of this formula higher, so one may still be lower. They rest partly on a stored DFT result in the DFT code's r²SCAN+U+rVV10, shifted by a fit to the scale of the DFT code's r²SCAN+U, and partly on structures that a learned potential relaxed, and DFT didn't."]}, "run_times": {"this_property": ["HSE06 single point with band energies (28 atoms, 24 k-points, bands at 3 k-points, spin-polarised): 81 s on 16 vCPUs (AMD EPYC)."]}}